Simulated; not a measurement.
{"formula": "La3SbAsN", "space_group": "P2_1/m", "property": "electric field gradients and quadrupole couplings", "method": {"name": "r²SCAN+rVV10", "program": "dft", "known_error": "In our tests on 74 crystals, 83 quadrupole couplings of various elements lay typically 10% from the measured ones, and within 25% four times in five, though small ones can be far off."}, "notes": ["The gradients are for atoms at rest. Vzz is the tensor's principal value of largest size. A coupling is the size of eQVzz/h, for the isotope's tabulated quadrupole moment Q (Stone, IAEA, INDC(NDS)-0833, 2021). A site's number counts its element's sites in the structure's order.", "Spin–orbit coupling is left out, which can move the gradients at and beside Sb. In our tests it moved some heavy elements' by next to nothing, and Bi's in Bi₂Se₃ by over half."], "caution": "Some of these results are doubtful; see the notes after them.", "values": {"sites": {"La1": {"Vzz_1e21_V_per_m2": 17.5, "asymmetry": 0.01, "isotope": "139La", "quadrupole_coupling_size_MHz": 87.0, "highest_NQR_line_MHz": 18.6}, "La2": {"Vzz_1e21_V_per_m2": 14.3, "asymmetry": 0.84, "isotope": "139La", "quadrupole_coupling_size_MHz": 71.4, "highest_NQR_line_MHz": 14.1}, "La3": {"Vzz_1e21_V_per_m2": -10.0, "asymmetry": 0.14, "isotope": "139La", "quadrupole_coupling_size_MHz": 49.9, "highest_NQR_line_MHz": 10.7}, "Sb": {"Vzz_1e21_V_per_m2": 11.2, "asymmetry": 0.15, "isotope": "121Sb", "quadrupole_coupling_size_MHz": 148, "highest_NQR_line_MHz": 44.1}, "As": {"Vzz_1e21_V_per_m2": 1.87, "asymmetry": 0.5, "Vzz_axis": "at 44° to its shortest bond (to La)", "isotope": "75As", "quadrupole_coupling_size_MHz": 14.1, "highest_NQR_line_MHz": 7.33}, "N": {"Vzz_1e21_V_per_m2": -1.25, "asymmetry": 0.18, "isotope": "14N", "quadrupole_coupling_size_MHz": 0.617, "highest_NQR_line_MHz": 0.49}}}, "structure": {"cell": {"a": 9.137, "b": 4.368, "c": 9.599, "beta": 101.66}, "sites": [["La", "2e", 0.0781, 0.25, 0.3401], ["La", "2e", 0.3393, 0.25, 0.9833], ["La", "2e", 0.6041, 0.25, 0.3369], ["Sb", "2e", 0.6834, 0.25, 0.7225], ["As", "2e", 0.153, 0.25, 0.6534], ["N", "2e", 0.5862, 0.25, 0.1014]], "relaxed_in": "r²SCAN+rVV10", "starting_structure": "a calculated one from the Alexandria database"}, "ground_state": {"method": "r²SCAN+rVV10", "program": "dft", "energy_above_hull_meV_per_atom": 114, "magnetic_order": "none"}, "notes_on_the_results": {"notes": ["By Löwdin's projections, As's p orbital along the axis of Vzz holds 1.35 electrons, and the two across it 1.32 each on average. These counts move charge from anions to cations, so they compare only between sites with like neighbours, and to about 0.03 electron. In our tests an imbalance of under 0.2 electron followed the gradient poorly.", "Where the asymmetry is near 1, Vzz's sign and axis say little.", "The remaining notes are on the crystal's structure and ground state.", "In r²SCAN+rVV10, a gap as narrow as this crystal's is often half the real one, or less."]}, "run_times": {"this_property": ["r²SCAN+rVV10 single point with electric field gradients, 2 runs (12 atoms): 18 s (252 k-points) and 35 s (528 k-points) on 16 vCPUs (AMD EPYC).", "r²SCAN+rVV10 single point (12 atoms, 252 k-points): 31 s on 16 vCPUs (AMD EPYC).", "Together these used 22 vCPU-minutes."]}}